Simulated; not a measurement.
{"formula": "Ga3Al2P3S3", "space_group": "Pmm2", "property": "point defect", "of": {"defect": "S vacancy", "site": ["S", "1b", 0, 0.5, 0.2175]}, "method": {"name": "r²SCAN supercell at one k-point, searched from several starting structures in PBEsol, corrected for its size, and set against HSE06's band edges", "program": "VASP 6.6.1, with our DFT code for the band edges and the permittivity, and pydefect 0.10.1 for the correction", "known_error": "Seven anion vacancies' levels were 0.6 eV from measured ones on average; formation energies were 0.5 eV off for Schottky and Frenkel pairs, nearly all in halides, and a like calculation of neutral oxygen vacancies was 0.8 eV off."}, "notes": ["The remaining notes are on the crystal's structure and ground state.", "The gap in r²SCAN is typically 20 to 30% too narrow, by our tests."], "caution": "Some of these results are doubtful; see the notes after them.", "structure": {"cell": {"a": 3.784, "b": 11.364, "c": 5.423}, "sites": [["Ga", "1a", 0, 0, 0], ["Ga", "2h", 0.5, 0.1678, 0.492], ["Al", "2g", 0, 0.344, 0.9824], ["P", "1c", 0.5, 0, 0.7445], ["P", "2g", 0, 0.1737, 0.2393], ["S", "1b", 0, 0.5, 0.2175], ["S", "2h", 0.5, 0.3362, 0.7348]], "relaxed_in": "r²SCAN", "starting_structure": "a calculated one, made by putting other elements into a structure from the Materials Project or the Crystallography Open Database and relaxing it with the learned potential PET-OMat"}, "values": {"host_band_gap_eV": 2.67, "stable_charges": [2, 0], "further_charges_may_be_stable": true, "transition_levels": [{"charges": "+2/0", "above_valence_band_eV": 0.5, "below_conduction_band_eV": 2.17}], "formation_energy_with_fermi_level_at_valence_band_top_eV": {"+2": 0.18, "+1": 0.83, "0": 1.19, "-2": 6.7}, "formation_energy_with_fermi_level_in_mid_gap_eV": 1.19, "growth_for_these_energies": {"favours_the_defect": "most", "chemical_potentials_from_elements_at_0_K_eV": {"S": -1.78}, "in_equilibrium_with": ["the phases into which the crystal would decompose, in its place", "elemental Ga", "solid Al₂S₃ from the Materials Project", "solid GaP from the Materials Project", "solid AlP from the Materials Project"]}, "opposite_growth": {"chemical_potentials_from_elements_at_0_K_eV": {"S": -0.68}, "in_equilibrium_with": ["the phases into which the crystal would decompose, in its place", "elemental P", "solid Al₂S₃ from the Materials Project", "solid GaP from the Materials Project", "solid GaAlS₃ (structure by analogy)"], "adds_to_formation_energy_eV": 1.1}, "capture_of_a_carrier": {"charge_before": 2, "captures": "electron", "zero_phonon_line_eV": 2.02, "relaxation_energy_eV": 0.92, "mean_phonon_energy_meV": 20, "huang_rhys_factor": 46.0, "classical_barrier_to_nonradiative_capture_eV": 0.33, "emission_peak_if_radiative_eV": 1.1, "emission_width_at_300_K_eV": 0.52}}, "ground_state": {"method": "r²SCAN", "program": "our DFT code", "energy_above_hull_meV_per_atom": 37, "magnetic_order": "none"}, "notes_on_the_results": {"notes": ["Charges from +2 to −2 were calculated, in a supercell of 66 atoms whose images lie 10.8 Å apart. There, at one mean-value k-point, away from Γ, VASP relaxed 14 defect structures with PBEsol, and then, with r²SCAN, the best at each charge that the defect held. A relaxation stops, often at its first step in the second functional, once it is predicted to gain under 4 meV more in the first or 8 meV in the second, and that gain is counted. One that runs out of steps may have up to 50 meV left. The size correction (after Kumagai and Oba) uses a static permittivity of 8.6 to 10.1 by axis. Of two sites it is on the one that is lowest at a charge of +2, by 0.47 eV in PBEsol. Its other charges were started only there, and on another site its levels may differ.", "Aligned by the mean electrostatic potential, HSE06's valence-band top lies 0.35 eV below r²SCAN's, and its conduction-band bottom 0.11 eV above r²SCAN's, whose gap is 2.21 eV with the supercell's settings. Unless it is said below, a deep level stays put while those edges move, so its depth changes by that edge's shift.", "The level (+2/0) takes more than one electron at once (negative U), and there the charge +1 lies 0.15 eV higher. No negative state was found to be stable in the gap (though the crossing (0/−1) lies only 0.04 eV inside the conduction band).", "At a charge of +2, its 2 nearest Al (at first 2.18 Å away) move about 0.6 Å outwards. At a charge of 0, its 2 nearest Al (at first 2.18 Å away) move about 0.25 Å inwards.", "These energies put the crystal 37 meV per atom above its competing phases of other formulas, so it is taken as level with them, which narrows the chemical potentials' range or fixes them.", "At a charge of +2 the defect can capture an electron from the conduction-band bottom, which frees 2.02 eV. The atoms then move, by 4.3 amu^½ Å in mass-weighted distance, and give 0.92 eV to phonons, so the emission peaks at 1.10 eV. Of that relaxation, 0.05 eV is the correction for the cell's size, mostly for the ions' polarisation beyond it. The motion and its forces are only those within the cell. By the forces that set off that motion, the phonons' mean energy is 20 meV, and so the Huang–Rhys factor is 46. That makes the band 0.32 eV wide at half its height in the cold, and 0.52 eV at 300 K. The two states' parabolas cross 0.33 eV up, which is the classical barrier to capture without light. Any error in HSE06's gap passes into these energies. This capture is at the level (+2/+1), 0.65 eV above the valence-band top and 2.02 eV below the conduction-band bottom. That isn't among the levels above, since the state at a charge of +1 misses being stable by 0.15 eV where it comes nearest. In that state, with one unpaired electron and 48% of the atoms' spin on two Al, its 2 nearest Al (at first 2.18 Å away) move about 0.1 Å outwards. Stiff modes rule the phonons' mean energy, so the Huang–Rhys factor is a lower bound. In our tests in GaN, this method's emission peaks were 0.15 to 0.9 eV too low.", "Not every starting structure settled in the search for a distortion that traps an electron at a charge of +2, so a lower state at a charge of +1 may have been missed.", "These further numbers aren't settled. At a charge of +1 the search for a trapped electron found one that is bound by 1.86 eV, but its level reached the gap's other edge, where this method can't follow it.", "With the Fermi level at the conduction-band bottom, P on S's site and a distant vacancy of P together cost 1.2 eV less, so there this vacancy may turn into such a pair.", "These numbers aren't settled, and are only for information. With the Fermi level at the valence-band top, the formation energy came out at 3.90 eV at a charge of −1.", "HSE06 often makes so wide a gap too narrow, by a few tenths of an eV or, in the widest, by over 2 eV, so levels may lie further from one edge or both than is given, and one just inside the true gap may be missed. The edges' error also passes into the formation energies of charged states, and of those with a shallow or localised carrier."]}, "run_times": {"this_property": ["Our DFT code, r²SCAN single point (11 atoms, 40 k-points): 10 s on 4 vCPUs (Intel Xeon).", "Our DFT code, HSE06 single point with band energies (11 atoms, 36 k-points, bands at 4 k-points): 73 s on 16 vCPUs (Intel Xeon).", "Our DFT code, r²SCAN single point with band energies (11 atoms, 96 k-points, bands at 4 k-points): 18 s on 4 vCPUs (Intel Xeon).", "Our DFT code, r²SCAN DFPT Γ-point phonons, permittivity and Born charges with their ground state (11 atoms, 64 k-points, further k-points of its own for the field's response): 59 s on 16 vCPUs (Intel Xeon).", "pydefect, finite-size charge corrections, 20 runs: 2 to 3 s each on 4 vCPUs, summing to 44 s.", "Its runs, timed or not, include those on the perfect crystal, and any on an element, but not those behind its hull of competing phases."]}}